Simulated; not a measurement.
{"formula": "CdS", "space_group": "R3m", "property": "refractive index and optical absorption", "method": {"name": "r²SCAN+rVV10 by independent particles, moved to HSE06's gap, without excitons, local fields, phonons or spin–orbit coupling", "program": "dft", "known_error": "In our tests on 54 crystals with direct gaps over 1.2 eV, it missed the refractive index measured below the gap by 3% on average, while Abbe numbers were about a quarter too high, and absorption near the edge was often only half the measured."}, "notes": ["The onsets share the error of HSE06's gap. In our tests on 150 semiconductors to which it gave 1 to 4 eV, HSE06 missed the measured gap by 0.3 eV on average, and was up to about 1 eV too narrow in ionic ones.", "The remaining notes are on the crystal's structure and ground state.", "The gap in r²SCAN+rVV10 is typically 20 to 30% too narrow, by our tests."], "values": {"refractive_index_at_long_wavelengths": 2.29, "electronic_permittivity": 5.22, "refractive_index_at_589_nm": 2.48, "birefringence_at_long_wavelengths": 0.006, "birefringence_at_589_nm": 0.002, "abbe_number": null, "onset_of_direct_absorption_at_1_per_μm_eV": 2.24, "onset_above_band_gap_eV": 0.03, "onset_of_direct_absorption_at_10_per_μm_eV": 3.5, "direct_absorption_at_589_nm_per_μm": 0, "efficiency_of_an_ideal_solar_cell_0.5_μm_thick_by_direct_absorption_percent": 17.4}, "measured": ["Measured on CdS (P63mc): electronic permittivity 5.25 (average over crystal directions).", "Measured on CdS (wurtzite, P63mc): electronic permittivity 5.4.", "Measured on CdS (P63mc): electronic permittivity 5.26.", "Measured on CdS (P63mc): refractive index 2.32.", "Measured on CdS (wurtzite, P63mc): refractive index 2.529.", "Measured on CdS (phase not stated): refractive index 2.5 (average index, visible).", "Measured on CdS (P63mc): size of the birefringence 0.018 (single crystal, at 650 nm).", "Measured on CdS (hexagonal, P63mc): size of the birefringence 0.023 (at 589 nm)."], "structure": {"cell": {"a": 4.142, "c": 50.553}, "sites": [["Cd", "3a", 0, 0, 0], ["Cd", "3a", 0, 0, 0.1333], ["Cd", "3a", 0, 0, 0.2666], ["Cd", "3a", 0, 0, 0.4], ["Cd", "3a", 0, 0, 0.5333], ["S", "3a", 0, 0, 0.0502], ["S", "3a", 0, 0, 0.1835], ["S", "3a", 0, 0, 0.3168], ["S", "3a", 0, 0, 0.4502], ["S", "3a", 0, 0, 0.5835]], "relaxed_in": "r²SCAN+rVV10", "starting_structure": "a calculated one from the Alexandria database"}, "ground_state": {"method": "r²SCAN+rVV10", "program": "dft", "energy_above_hull_meV_per_atom": 0, "magnetic_order": "none"}, "notes_on_the_results": {"notes": ["Every transition is moved up by 0.62 eV, which makes the least direct gap 2.21 eV, as in HSE06. That is also its band gap.", "The transition across r²SCAN+rVV10's least direct gap, at Γ, is allowed: its Kane energy 2|p|²/m is 5.64 eV, as a mean over polarisations (8.5 across c and 0.00 along c). That is summed over the 2 transitions within about 0.03 eV of the lowest. Another strong transition lies only 0.03 eV higher, and isn't counted.", "The polarisations' onsets lie close together: their spread, from where one reaches 1 per μm to where all do, is 0.03 eV.", "Up to 9 eV, the mean ε₂, smoothed, has peaks of 6.9 at 6.7 eV and 7.8 at 7.8 eV.", "The mean index rises by 0.1211 from 656 to 486 nm, for an Abbe number of 12.3, which doesn't count, since the crystal absorbs at or near those wavelengths.", "Sunlight (AM1.5G) offers 10.5 mA/cm² above the band gap of 2.21 eV, of which a film 500 nm thick on a mirror, with no reflection at its front, absorbs 9.9. With only the radiative loss of a perfect absorber with that gap, a film's efficiency would be 17.4%."]}, "run_times": {"this_property": ["HSE06 single point with band energies (10 atoms, 49 k-points, bands at 1 k-point): 41 s on 16 vCPUs (AMD EPYC).", "r²SCAN+rVV10 single point with independent-particle optics, 2 runs (10 atoms, 100 k-points): 32 s (1 k-point for the optics, 18 empty bands) and 4.7 min (46 empty bands) on 4 vCPUs (AMD EPYC).", "Together these used 32 vCPU-minutes."]}}